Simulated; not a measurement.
{"fragment": "SiCl2N(CH3)2", "formula": "SiC2H6NCl2", "face": "NiSi(111)", "about": "Part of a network of reactions for the thermal atomic layer deposition of NiSi on itself. The slab was cut from the crystal at rev-vdW-DF2's lattice (a = 5.156, b = 3.364, c = 5.600 Å), and is 8.2 Å thick, with its lowest 57% of atoms held and Ni and Si outermost. In rev-vdW-DF2 it had the lowest surface energy, by only 1 to 3%, of 39 endings of 9 low-index faces that aren't polar, each in its smallest cell, at chemical potentials midway between those of the film's equilibria with its two neighbouring solids. In rev-vdW-DF2's tests of this slab with Cl, CO and an adatom, a finer k-mesh than the energies' moved an energy of adsorption by up to 0.01 eV (0.8%), a wider cell (where the site was the same) by 0.009 eV (0.7%), and more held layers by 0.03 eV (2.3%), where the percentages are of those energies' mean size.", "method": "Plane-wave PAW DFT. rev-vdW-DF2 made the structures and vibrations, from starts that learned potentials proposed, and r²SCAN+rVV10, optB88-vdW and RPBE are single points on those structures. optB88-vdW is close kin to rev-vdW-DF2, so their agreement shows little, and RPBE has no dispersion, so it binds large fragments too weakly. A star marks what is adsorbed. Each fragment is alone in its cell on a clean face, where a film that grows is crowded and rough. Energies are electronic, with no zero-point energy unless they say so. The slab is Ni42Si48, with its lowest 51 atoms held, in a cell of 1.16 nm² by 25 Å, with a dipole correction. Its k-mesh is 2×2 shifted for structures and 3×3 shifted for energies, which are extrapolated from a Gaussian smearing of 0.2 eV. Each energy had a search for lower electronic states. rev-vdW-DF2's also tested for a magnet, and the other methods have spin only where it found one. Free molecules and solids were relaxed in rev-vdW-DF2 too, in cells and meshes of their own, and each method has one cutoff for them and the slab. Atoms count as bonded within 1.22 times the sum of their covalent radii plus 0.1 Å, and hollows of different stacking aren't told apart. Wavenumbers are with the slab held still, so by the reduced mass the stretch of a bond to one of its atoms is too low, by up to about half where that atom is much the lighter.", "search": "The learned potential PET-MAD relaxed 112 starts, which were made by docking it at random sites. It then tried 96 changes to the lowest. Another learned potential relaxed 144 more starts. DFT relaxed 5 of the proposed structures.", "known_errors": ["Against 9 binding energies of H, O and small molecules on Ru, Rh and Ir, derived from measurements, the mean absolute error was 0.33 eV (29% of the mean size) in rev-vdW-DF2, 0.49 (43%) in r²SCAN+rVV10, 0.33 (29%) in optB88-vdW and 0.29 (25%) in RPBE. In rev-vdW-DF2, all of them were too strong. RPBE's error is mostly that of NH₃ and two alkanes, which it binds too weakly or not at all. In rev-vdW-DF2, 7 differences between them of over 0.2 eV (0.61 on average) were 25% off, and 100% had the right sign. So rev-vdW-DF2 missed our pass mark (0.2 eV and 25%, with differences under 50% off and 85% right in sign). Trends between faces are barely tested. No measured case had a halogen, a precursor or a large ligand, or was on Mo or a compound.", "A random 75 early fragments were searched again, about three times as hard and from another seed. In rev-vdW-DF2 that found a state over 0.1 eV lower (3% of a mean formation energy) in 6 of them, by at most 0.8 eV. The larger ones among them had had about 50 to 65 starts on PET-MAD, where later ones have 112."], "first_starts_that_became_something_else_on_PET-MAD": {"SiClN(CH3)2* + Cl*": 25, "SiN(CH3)2* + 2 Cl*": 4}, "formation_energy_eV": {"reaction": "2 CH4(g) + NH3(g) + SiH4(g) + 2 HCl(g) → SiCl2N(CH3)2* + 5.5 H2(g)", "rev-vdW-DF2": -2.03, "r²SCAN+rVV10": -2.05, "optB88-vdW": -2.12, "RPBE": 0.0, "range": "2.12 eV, 137% of their mean size (0.09 eV without RPBE)", "signs": "too near zero to tell"}, "in_rev-vdW-DF2": {"bonded": "N to 1 Si; Si to 1 Ni and 1 Si", "bonds_to_the_slab_Å": {"N5–Si(s)": [1.96], "Si10–Ni(s)": [2.2], "Si10–Si(s)": [2.74]}, "own_bonds_Å": {"C1–N5": 1.49, "N5–C6": 1.49, "N5–Si10": 1.93, "Si10–Cl11": 2.1, "Si10–Cl12": 2.09}, "bader_charge_e": -0.26, "bader_charges_e": {"C1": 0.28, "N5": -1.5, "C6": 0.27, "Si10": 1.97, "Cl11": -0.74, "Cl12": -0.74}, "work_function_eV": {"clean": 4.92, "with_it": 4.5}, "d_band_centre_of_the_bonded_atoms_when_clean_eV": -2.02, "largest_move_of_a_slab_atom_Å": 0.12, "poses_and_their_eV_above_it_on_the_structures_mesh": [["N to 1 Si; Si to 1 Ni and 1 Si", 0.0], ["N to 1 Si; Si to 1 Ni and 1 Si", 0.25], ["N to 1 Si; Si to 1 Si", 0.31], ["N to 1 Si; Si to 1 Si", 0.41], ["N to 1 Ni; Si to 1 Si", 0.51]], "structure_Å": "C1 0.00 0.00 2.68; H2 0.03 -0.22 3.76; H3 1.02 0.07 2.28; H4 -0.51 0.96 2.51; N5 -0.75 -1.08 1.99; C6 -2.16 -1.05 2.47; H7 -2.17 -1.10 3.57; H8 -2.73 -1.90 2.07; H9 -2.64 -0.11 2.14; Si10 0.01 -2.85 2.00; Cl11 1.89 -2.55 2.88; Cl12 -1.04 -3.86 3.50; Si(s) -0.61 -1.05 0.03; Ni(s) -0.04 -3.34 -0.14"}, "run_times": ["a search for a fragment's poses with the learned potential PET-MAD (102 atoms): 919 s on 16 vCPUs (AMD EPYC).", "relaxations with a learned potential, and not DFT (102 atoms): 32 s on one shared H100.", "rev-vdW-DF2 relaxation of a slab, 6 runs (90 to 102 atoms): 40 to 154 s each on 16 vCPUs (AMD EPYC).", "rev-vdW-DF2 single point on a slab, with a search for lower electronic states, 3 runs (90 to 102 atoms): 27 to 272 s each on 16 vCPUs (AMD EPYC).", "r²SCAN+rVV10 single point on a slab, with a search for lower electronic states, 2 runs (90 to 102 atoms): 126 to 248 s each on 16 vCPUs (AMD EPYC).", "optB88-vdW single point on a slab, with a search for lower electronic states, 2 runs (90 to 102 atoms): 44 to 78 s each on 16 vCPUs (AMD EPYC).", "RPBE single point on a slab, with a search for lower electronic states, 2 runs (90 to 102 atoms): 29 to 54 s each on 16 vCPUs (AMD EPYC).", "rev-vdW-DF2 force constants of an adsorbate by finite differences in the DFT code, 2 runs (102 atoms): 560 to 656 s each on 16 vCPUs (AMD EPYC)."]}